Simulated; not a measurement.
{"formula": "BaPt2SnSb", "space_group": "P2_1/m", "property": "relaxed structure and formation energy", "method": {"name": "r²SCAN", "program": "our DFT code", "known_error": "On compounds other than oxides and halides in our tests, it missed measured formation enthalpies by 0.06 eV per atom and volumes by 1.6% on average. Its competing phases and elements may have used any of our builds. Put on one zero, their energies agreed within 0.13 meV per atom in nine of ten, but about one magnetic run in fifty ended in another state."}, "notes": ["A learned potential took the relaxation's first steps, and DFT finished it. No distortion of lower symmetry was looked for, except any that an order of spins or orbitals brings, so the crystal may be unstable against one.", "The values with spin–orbit coupling rest on a further run, with no atom moved. All the others leave it out. In our tests on six compounds, our DFT code and VASP differed by 0.01 eV per atom on average in the coupling's effect on the formation energy.", "The hull is built from a list of measured and predicted phases of these elements, in the same method. Most of those were relaxed by a learned potential and then loosely by DFT, which in a few left the potential's cell as it was.", "In our tests the cohesive energies of 22 transition metals missed by 0.4 eV per atom on average, and a compound carries its elements' errors in proportion.", "The states at the Fermi level are averaged over about 0.1 eV.", "A label such as Pt1 counts that element's sites, in the structure's order.", "The formation energy is relative to bcc Ba, fcc Pt, grey Sn and rhombohedral Sb.", "r²SCAN puts grey tin, the reference for Sn, about 0.1 eV per atom too far below white tin, the metal (against the real difference in Mehl et al., arXiv:2010.07168). So a metal's formation energy can be about 0.1 eV too high for each Sn atom, as our fit to measured intermetallics also finds, with a wide scatter. That changes its energy above the hull only where elemental Sn is a competing phase."], "values": {"formation_energy_eV_per_atom": -0.882, "energy_above_hull_meV_per_atom": 18, "cohesive_energy_eV_per_atom": 4.72, "band_gap_eV": 0.0, "states_at_fermi_level_per_eV_per_atom": 0.42, "unenhanced_sommerfeld_coefficient_mJ_per_K2_per_mol_of_atoms": 0.99, "density_g_per_cm3": 10.45, "volume_Å3_per_atom": 24.4, "magnetic_order": "none", "formation_energy_with_spin_orbit_eV_per_atom": -0.851, "band_gap_with_spin_orbit_eV": 0.0, "states_at_fermi_level_with_spin_orbit_per_eV_per_atom": 0.42, "dimensions_of_bonding": 3, "is_polar": false, "nearest_neighbours_Å": {"Pt–Sb": 2.71, "Pt–Sn": 2.72, "Ba–Pt": 3.21}, "neighbours": {"Ba": "9 Pt at 3.21 to 3.90 Å, 4 Sb (2 at 3.51, 1 at 3.55 and 1 at 3.61 Å) and 5 Sn (2 at 3.64, 1 at 3.73 and 2 at 3.82 Å)", "Pt1": "4 Sb (2 at 2.71 and 2 at 2.75 Å), 1 Sn at 2.78 Å and 5 Ba (2 at 3.65, 2 at 3.75 and 1 at 3.80 Å)", "Pt2": "4 Sn (3 at 2.72 and 1 at 2.75 Å), 2 Pt at 3.02 Å and 4 Ba (1 at 3.21, 2 at 3.54 and 1 at 3.90 Å)", "Sn": "5 Pt (3 at 2.72, 1 at 2.75 and 1 at 2.78 Å), 5 Ba (2 at 3.64, 1 at 3.73 and 2 at 3.82 Å) and 2 Sn at 3.80 Å", "Sb": "4 Pt (2 at 2.71 and 2 at 2.75 Å), 4 Sb (2 at 3.42 and 2 at 3.47 Å) and 4 Ba (2 at 3.51, 1 at 3.55 and 1 at 3.61 Å)"}, "lowest_mixture_of_other_formulas": [{"formula": "BaPtSb", "space_group": "P-6m2", "share_of_atoms": 0.6, "formation_energy_eV_per_atom": -1.094, "structure_is_from": "the Materials Project"}, {"formula": "PtSn", "space_group": "P6_3/mmc", "share_of_atoms": 0.4, "formation_energy_eV_per_atom": -0.607, "structure_is_from": "the Materials Project"}], "energy_above_that_mixture_meV_per_atom": 18}, "structure": {"cell": {"a": 4.937, "b": 4.807, "c": 10.29, "beta": 92.5}, "sites": [["Ba", "2e", 0.2384, 0.25, 0.2496], ["Pt", "2e", 0.2636, 0.25, 0.6194], ["Pt", "2e", 0.8156, 0.25, 0.0034], ["Sn", "2e", 0.3017, 0.25, 0.8894], ["Sb", "2e", 0.7535, 0.25, 0.5019]], "relaxed_in": "r²SCAN", "before_relaxation": {"source": "a calculated one from the Open Quantum Materials Database", "space_group": "P2_1/m", "cell": {"a": 4.931, "b": 4.818, "c": 10.469, "beta": 92.22}, "sites": [["Ba", "2e", 0.237, 0.25, 0.2494], ["Pt", "2e", 0.2627, 0.25, 0.6212], ["Pt", "2e", 0.8118, 0.25, 0.0024], ["Sn", "2e", 0.2992, 0.25, 0.8871], ["Sb", "2e", 0.7525, 0.25, 0.5009]]}}, "notes_on_the_results": {"notes": ["Another structure of this formula, one from OQMD in space group P2_1/m too but with its atoms arranged differently, lies 15 meV per atom below the crystal. That structure has a formation energy of −0.896 eV per atom and 24.2 Å³ per atom, and is listed with 10 atoms in its primitive cell. On its own mesh of k-points, that structure's gap is zero in r²SCAN.", "No lower state came from starting with parallel spins."]}, "run_times": {"relaxation_and_ground_state": ["The learned potential PET-MAD, first guess at the structure, which DFT may not use (10 atoms): 26 s on 4 vCPUs (AMD EPYC).", "Our DFT code, r²SCAN single point, 2 runs (10 atoms): 16 s (40 k-points, spin-polarised) and 17 s (144 k-points, light settings) on 4 vCPUs (Intel Xeon).", "Our DFT code, r²SCAN single point, 3 runs (10 atoms): from 9 s (144 k-points, spin-polarised, light settings) to 10 s (360 k-points) on 16 vCPUs (AMD EPYC), summing to 28 s.", "Our DFT code, r²SCAN relaxation, 2 runs (10 atoms): 14 s (168 k-points, 5 steps) and 33 s (360 k-points, 4 steps) on 16 vCPUs.", "Our DFT code, r²SCAN single point with band energies (10 atoms, 180 k-points, bands at 288 k-points): 16 s on 16 vCPUs (AMD EPYC).", "Our DFT code, r²SCAN single point with density of states (10 atoms, 72 k-points, 576-point k-mesh for the density of states): 13 s on 16 vCPUs (AMD EPYC).", "Our DFT code, r²SCAN+SOC single point with density of states (10 atoms, 72 k-points, 576-point k-mesh for the density of states): 42 s on 16 vCPUs (AMD EPYC).", "Together these used 43 vCPU-minutes."]}}